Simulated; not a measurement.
{"formula": "SiC", "space_group": "P6_3mc", "property": "point defect", "of": {"defect": "Sr on C's site", "site": ["C", "2a", 0, 0, 0.1874]}, "method": {"name": "DD-RSH-CAM supercell at one k-point, with the atoms relaxed from where r²SCAN left them after a search in PBEsol, and corrected for its size, with r²SCAN's changes of energy in a larger supercell of 184 atoms", "program": "VASP 6.6.1, with our DFT code for the band gap and the permittivities, our DFT code for the search for higher spins, and pydefect 0.10.1 for the correction", "known_error": "This sort of defect wasn't checked systematically, but donors' levels deeper than 0.1 eV were 0.4 eV from measured ones on average, and anion vacancies' 0.2 eV; those tests had no larger supercell and no relaxation in the hybrid. This method failed a later check on impurities of many sorts, though it would have passed without the cases in Ge. It missed 6 of 24 measured levels, and we allowed at most a fifth. With each missed one put at a band edge, it was off by 19% of the gap on average, and a guess of mid-gap by 28%. That leaves out 82 more, which it hadn't settled or hadn't been run for. Of the 17 in hosts other than Ge it missed 3, and was off by 14%, against that guess's 25%."}, "notes": ["The remaining notes are on the crystal's structure and ground state.", "A crystal with this formula and space group has been made, but this one began from another, predicted structure, and needn't have the same arrangement of atoms.", "The gap in r²SCAN is typically 20 to 30% too narrow, by our tests."], "caution": "Some of these results are doubtful; see the notes after them.", "values": {"host_band_gap_eV": 3.36, "stable_charges": [4, 3, 2, 1, -1], "further_charges_may_be_stable": true, "transition_levels": [{"charges": "+4/+3", "above_valence_band_eV": 0.69, "below_conduction_band_eV": 2.67}, {"charges": "+3/+2", "above_valence_band_eV": 1.69, "below_conduction_band_eV": 1.67}, {"charges": "+2/+1", "above_valence_band_eV": 2.09, "below_conduction_band_eV": 1.27}, {"charges": "+1/-1", "above_valence_band_eV": 2.82, "below_conduction_band_eV": 0.54}], "capture_of_a_carrier": {"charge_before": 2, "captures": "hole", "zero_phonon_line_eV": 1.69, "relaxation_energy_eV": 0.27, "mean_phonon_energy_meV": 86, "huang_rhys_factor": null, "classical_barrier_to_nonradiative_capture_eV": null, "emission_peak_if_radiative_eV": 1.42, "emission_width_at_300_K_eV": 0.37}}, "structure": {"cell": {"a": 3.078, "c": 10.076}, "sites": [["Si", "2a", 0, 0, 0], ["Si", "2b", "1/3", "2/3", 0.2501], ["C", "2a", 0, 0, 0.1874], ["C", "2b", "1/3", "2/3", 0.4381]], "relaxed_in": "r²SCAN", "starting_structure": "a calculated one from the Alexandria database"}, "ground_state": {"method": "r²SCAN", "program": "our DFT code", "energy_above_hull_meV_per_atom": 0, "magnetic_order": "none"}, "notes_on_the_results": {"notes": ["Charges from +4 to −2 were calculated, in a supercell of 96 atoms whose images lie 10.1 Å apart. There, at one mean-value k-point, away from Γ, VASP relaxed 57 defect structures with PBEsol, and then, with r²SCAN, the best at each charge that the defect held. A relaxation stops, often at its first step in the second functional, once it is predicted to gain under 4 meV more in the first or 8 meV in the second, and that gain is counted. One that runs out of steps may have up to 50 meV left. The size correction (after Kumagai and Oba) uses a static permittivity of 9.8 to 10.4 by axis. Each of two sites of C had its own search through the charges. The numbers here are for the site C1, on which the defect costs least in r²SCAN, to within 0.05 eV, at a charge of +1.", "VASP then relaxed the perfect cell and seven of the defect's structures in DD-RSH-CAM, on the same lattice. The perfect cell's atoms hardly moved. The valence-band top is the perfect cell's highest level, moved by r²SCAN's step from its k-point to the true top, and the gap of 3.4 eV is DD-RSH-CAM's by our DFT code. DD-RSH-CAM's share of exact exchange falls from 100% at short range to 15% at long range, which is the inverse of the crystal's electronic permittivity, and is half way between at 0.3 Å.", "With r²SCAN, VASP also relaxed the states that are stable or nearly so in a larger supercell, of 184 atoms whose images lie 13.0 Å apart, and corrected them likewise. That changed their energies by −0.18 eV at +4, −0.14 eV at +3, −0.11 eV at +2, −0.12 eV at +1, +0.01 eV at 0 and −0.20 eV at −1. DD-RSH-CAM wasn't run in that cell, and its energies at those charges are given the same changes.", "As the Fermi level rises through the gap, the defect's charge goes from +4 to +3, then +2, then +1, then −1. (+4/+3) lies 0.69 eV above the valence-band top and 2.67 eV below the conduction-band bottom. (+3/+2) lies 1.69 eV above the valence-band top and 1.67 eV below the conduction-band bottom. (+2/+1) lies 2.09 eV above the valence-band top and 1.27 eV below the conduction-band bottom. (+1/−1) lies 2.82 eV above the valence-band top and 0.54 eV below the conduction-band bottom. It takes more than one electron at once (negative U), and there the charge 0 lies 0.12 eV higher.", "Counting from the valence-band top, the study from r²SCAN's energies, in HSE06's gap of 3.1 eV, has (+4/+3) at 0.61 eV; (+3/+2) at 1.64 eV; (+2/+1) at 2.02 eV; (+1/−1) at 2.76 eV. That puts (+4/+3) 2.54 eV, (+3/+2) 1.50 eV, (+2/+1) 1.12 eV and (+1/−1) 0.38 eV below HSE06's conduction-band bottom.", "At a charge of −1, with one unpaired electron and 72% of the atoms' spin on two Si and one Sr, it has 5 C at 2.52 to 2.95 Å and 6 Si at 2.53 to 2.94 Å, where C had 4 Si at 1.89 Å and 1 C at 3.08 Å, and lies 0.9 Å off the site, and 2 Si atoms have moved 1.0 Å away from the defect's site. At a charge of +1, with one unpaired electron and 71% of the atoms' spin on two Si and one Sr, it has 6 Si at 2.53 to 2.91 Å and 4 C at 2.60 Å, where C had 4 Si at 1.89 Å, and lies 0.9 Å off the site, and 2 Si atoms have moved 1.0 to 1.1 Å away from the defect's site. At a charge of +2, it has 6 Si at 2.53 to 2.89 Å and 4 C at 2.58 Å, where C had 4 Si at 1.89 Å, and lies 0.9 Å off the site, and 2 Si atoms have moved 1.0 to 1.1 Å away from the defect's site. At a charge of +3, with one unpaired electron and 52% of the atoms' spin on one Si, it has 6 Si at 2.54 to 2.90 Å and 6 C at 2.57 to 3.09 Å, where C had 4 Si at 1.89 Å and 2 C at 3.08 Å, and lies 0.9 Å off the site, and 2 Si atoms have moved 1.0 to 1.1 Å away from the defect's site. At a charge of +4, it has 6 Si at 2.54 to 2.91 Å and 6 C at 2.56 to 3.08 Å, where C had 4 Si at 1.89 Å and 2 C at 3.08 Å, and lies 0.9 Å off the site, and 2 Si atoms have moved 1.0 to 1.1 Å away from the defect's site.", "Where a closed shell's last filled and first empty orbitals lay close in energy and were at least partly localised, our DFT code relaxed it in r²SCAN both without spin and as a triplet, in the first supercell. For the charge of +2, where they lay 0.63 eV apart, the triplet lies 0.09 eV higher than the closed shell. So the spin at +2 is unsure in r²SCAN. Our DFT code then ran DD-RSH-CAM on both spins, each held at its own structure in r²SCAN. In DD-RSH-CAM the triplet at +2 is 0.16 eV higher than the closed shell. The spins' order may differ in the larger supercell, where they weren't compared. No state with opposed spins and no net moment was sought.", "The defect's own relaxation in DD-RSH-CAM gained 0.02 eV at +4, 0.02 eV at +3, 0.02 eV at +2, 0.02 eV at +1, 0.02 eV at 0, 0.02 eV at −1 and 0.02 eV at −2.", "At a charge of +2 the defect can capture a hole from the valence-band top, which frees 1.69 eV. The atoms then move, by 0.6 amu^½ Å in mass-weighted distance, and give 0.27 eV to phonons, so the emission peaks at 1.42 eV. Of that relaxation, 0.09 eV is the correction for the cell's size, mostly for the ions' polarisation beyond it. The motion and its forces are only those within the cell. By the forces that set off that motion, the phonons' mean energy is 86 meV. That makes the band 0.36 eV wide at half its height in the cold, and 0.37 eV at 300 K. The classical barrier to capture and the Huang–Rhys factor are too sensitive to the small forces that were left on the initial structure to be given. Any error in DD-RSH-CAM's gap passes into these energies. Stiff modes rule the phonons' mean energy, so a Huang–Rhys factor made from it would be a lower bound. This hybrid's light wasn't checked against measurement.", "Not every starting structure settled in the search for a distortion that traps an electron at a charge of +2, so a lower state at a charge of +1 may have been missed.", "The levels on the other site are only for information, and are from r²SCAN's energies in the first supercell, counted from HSE06's valence-band top. On C2 it costs 0.62 eV more in mid-gap, and has (+4/+3) at 0.73 eV; (+3/+2) at 0.96 eV; (+2/0) unsettled at 2.02 eV; (0/−1) at 2.44 eV; (−1/−2) at 2.93 eV. So a lower state on another site may have been missed.", "No charge more positive than +4 was calculated, though it may reach one, so a level may be missing. Only the nearest neighbours are listed, so longer bonds may be left out. An element's sites are numbered in the order in which the structure lists them."]}, "run_times": {"this_property": ["Our DFT code, r²SCAN DFPT permittivity and Born charges with their ground state (8 atoms, 192 k-points, further k-points of its own for the field's response): 10 s on 4 vCPUs (AMD EPYC).", "Our DFT code, RPA@r²SCAN dielectric matrix at one q-point with its ground state (8 atoms, 9 k-points, 742 empty bands, 150 eV screening cutoff): 9 s on 4 vCPUs (AMD EPYC).", "Our DFT code, DD-RSH-CAM single point (8 atoms, 192 k-points): 10 s on 16 vCPUs (AMD EPYC).", "Our DFT code, DD-RSH-CAM's screened stand-in single point with band energies (8 atoms, 192 k-points, bands at 2 k-points): 21 s on 16 vCPUs (AMD EPYC).", "Our DFT code, r²SCAN single point (8 atoms, 192 k-points): 10 s on 4 vCPUs (Intel Xeon).", "Our DFT code, HSE06 single point with band energies (8 atoms, 192 k-points, bands at 2 k-points): 10 s on 16 vCPUs (Intel Xeon).", "Our DFT code, r²SCAN single point with band energies (8 atoms, 300 k-points, bands at 4 k-points): 7 s on 4 vCPUs (Intel Xeon).", "Our DFT code, r²SCAN DFPT Γ-point phonons, permittivity and Born charges with their ground state (8 atoms, 192 k-points, further k-points of its own for the field's response): 13 s on 16 vCPUs (Intel Xeon).", "pydefect, finite-size charge corrections, 81 runs: 2 to 4 s each on 4 vCPUs, summing to 3.0 min.", "Our DFT code, r²SCAN relaxation of a supercell's atoms, to compare its spins, 2 runs (96 atoms, 1 k-point): 34 s (3 steps) and 2.4 min (spin-polarised, 5 steps) on 4 vCPUs (Intel Xeon).", "Our DFT code, DD-RSH-CAM single point of a supercell, to compare its spins, 2 runs (96 atoms, 1 k-point): 66 s and 4.5 min (spin-polarised) on 4 vCPUs (Intel Xeon).", "Its runs, timed or not, include those on the perfect crystal, and the semilocal search for the defect's structures."]}}